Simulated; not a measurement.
{"formula": "(H5O2)2(SO4)", "space_group": "P-42_1c", "property": "relaxed structure and formation energy", "method": {"name": "r²SCAN+rVV10", "program": "dft", "known_error": "On molecular and organic crystals with hydrogen in our tests, none with a Hubbard U, it put 14 formation energies 0.1 eV per atom below their measured enthalpies, and made volumes 5% too small, on average. Its competing phases and elements may have used any of our builds. Put on one zero, their energies agreed within 0.13 meV per atom in nine of ten, but about one magnetic run in fifty ended in another state."}, "notes": ["A learned potential took the relaxation's first steps, and DFT finished it. No distortion of lower symmetry was looked for, except any that an order of spins or orbitals brings, so the crystal may be unstable against one.", "The hull is built from a list of measured and predicted phases of these elements, in the same method. Most of those were relaxed by a learned potential and then loosely by DFT, which in a few left the potential's cell as it was.", "The formation energy leaves out zero-point energy, which matters with so much hydrogen.", "The cohesive energy is relative to free atoms, and not to free molecules.", "A label such as H1 counts that element's sites, in the structure's order.", "Our list of phases has no other structure of this formula, so none was compared.", "In a crystal of molecules, the gap in r²SCAN+rVV10 was typically 35 to 45% narrower than by G₀W₀ in our tests."], "structure": {"cell": {"a": 7.388, "c": 6.152}, "sites": [["H", "4d", 0, 0.5, 0.0713], ["H", "8e", 0.0015, 0.7327, 0.6728], ["H", "8e", 0.1497, 0.6897, 0.095], ["S", "2a", 0, 0, 0], ["O", "8e", 0.0578, 0.6522, 0.563], ["O", "8e", 0.0909, 0.1382, 0.8638]], "relaxed_in": "r²SCAN+rVV10", "before_relaxation": {"source": "a measured one, of the deuterated compound, from the Crystallography Open Database", "space_group": "P-42_1c", "cell": {"a": 7.482, "c": 6.353}, "sites": [["H", "4d", 0, 0.5, 0.0795], ["H", "8e", 0.0032, 0.7319, 0.6901], ["H", "8e", 0.1455, 0.6949, 0.0995], ["S", "2a", 0, 0, 0], ["O", "8e", 0.06, 0.6502, 0.5796], ["O", "8e", 0.0882, 0.137, 0.8679]]}}, "values": {"formation_energy_eV_per_atom": -1.154, "energy_above_hull_meV_per_atom": 0, "cohesive_energy_eV_per_atom": 3.74, "band_gap_eV": 6.17, "gap_is_direct": false, "least_direct_gap_eV": 6.2, "density_g_per_cm3": 1.68, "volume_Å3_per_atom": 8.84, "magnetic_order": "none", "dimensions_of_bonding": 0, "is_polar": false, "nearest_neighbours_Å": {"H–O": 0.99, "S–O": 1.48}, "neighbours": {"H1": "2 O at 1.20 Å (175° apart)", "H2": "1 O at 0.99 Å, facing 1 O at 1.66 Å (O–H···O 178°)", "H3": "1 O at 0.99 Å, facing 1 O at 1.64 Å (O–H···O 177°)", "S": "4 O at 1.48 Å", "O1": "3 H (2 at 0.99 and 1 at 1.20 Å)", "O2": "1 S at 1.48 Å"}, "lowest_mixture_of_other_formulas": [{"formula": "(H3O)4(SO4)2·9H2O", "space_group": "Cm", "share_of_atoms": 0.761, "formation_energy_eV_per_atom": -1.133, "structure_is_from": "the Materials Project"}, {"formula": "(H3O)HSO4", "space_group": "P2_1/c", "share_of_atoms": 0.239, "formation_energy_eV_per_atom": -1.214, "structure_is_from": "the Materials Project"}], "energy_above_that_mixture_meV_per_atom": -1}, "measured": ["Measured at an unlisted temperature: a = 7.482 Å and c = 6.353 Å (Kjällman and Olovsson, Acta Crystallographica B 28, 1692, 1972; COD 2107424). That crystal had deuterium in place of hydrogen. The relaxed volume is 5.6% smaller. In the measured cell, the relaxed fractional coordinates put every atom within 0.12 Å of its measured place.", "Measured: volume 9.36 Å³/atom (diffraction)."], "notes_on_the_results": {"notes": ["Its volume ends 6% smaller than in the measured structure from which it began. The calculation leaves out thermal and zero-point expansion.", "The strongest bonds, judged by their lengths, form separate H₅O₂ and SO₄ groups, and the shortest contact between those is H–O at 1.64 Å. Between atoms other than H it is O–O at 2.64 Å.", "The formation energy is relative to H₂ molecules, orthorhombic S₈ and O₂ molecules.", "The relaxed crystal is itself among the listed phases, one from the Materials Project, and the Materials Project or the COD lists a sample in its space group.", "No moments survive from a start with parallel spins.", "The band gap is indirect, from R to Γ. The least direct gap lies at Γ."]}, "run_times": {"relaxation_and_ground_state": ["The learned potential PET-MAD, first guess at the structure, which DFT may not use (38 atoms): 14 s on 4 vCPUs (AMD EPYC).", "r²SCAN+rVV10 single point (38 atoms, 36 k-points, spin-polarised): 9 s on 16 vCPUs (AMD EPYC).", "r²SCAN+rVV10 relaxation, 2 runs (38 atoms): 10 s (108 k-points, 2 steps) and 16 s (36 k-points, 9 steps) on 16 vCPUs (AMD EPYC).", "r²SCAN+rVV10 single point with band energies, 2 runs (38 atoms, 36 k-points): 8 s (bands at 21 k-points) and 10 s (bands at 38 k-points) on 16 vCPUs (AMD EPYC).", "Together these used 15 vCPU-minutes."]}}